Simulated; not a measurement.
{"material": "amorphous Sn₇₀Si₃₀ oxide", "nominal_atomic_percent": {"O": 66.67, "Si": 10.0, "Sn": 23.33}, "how_its_cells_were_made": "The learned potential PET-MAD-S 1.6 cooled 6 melts of about 100 atoms (starting temperature 3400 to 4100 K) at 75 to 90 K/ps, with its pressure corrected to DFT's, to 45% of their starting temperature, and then to 300 K in a few ps. VASP, in r²SCAN+rVV10 without spin, then relaxed each glass's atoms and volume at 0 K. Springs kept the hot anions from pairing. So fast a quench leaves more disorder than a real glass has, and the composition may really crystallise or unmix.", "cell": "Number 5 of 6. One cell's values scatter about the glass's.", "atoms_in_the_cell": {"O": 66, "Si": 10, "Sn": 23}, "structure": {"method": "A learned potential's quench, last relaxed in r²SCAN+rVV10 by our DFT code.", "cubic_cell_side_angstrom": 10.831, "positions_angstrom": {"O": [[0.98, 4.27, 0.68], [10.65, 2.84, 7.75], [10.59, 8.36, 8.48], [6.48, 4.43, 9.64], [6.32, 2.98, 3.93], [2.99, 1.61, 7.5], [1.83, 10.22, 6.82], [5.7, 5.45, 3.32], [3.33, 2.06, 3.24], [2.24, 4.3, 4.02], [7.9, 6.43, 5.24], [8.94, 10.04, 2.09], [5.3, 0.21, 3.12], [2.63, 6.3, 9.94], [8.43, 0.3, 8.73], [6.51, 9.97, 0.12], [6.52, 2.23, 7.93], [4.94, 6.97, 7.7], [8.01, 2.24, 5.83], [5.84, 4.34, 6.88], [6.92, 7.7, 1.61], [3.57, 0.49, 1.14], [10.7, 5.62, 2.67], [8.33, 4.68, 3.13], [0.29, 7.37, 0.27], [1.58, 8.29, 4.7], [5.23, 0.49, 5.94], [1.8, 4.55, 7.52], [1.02, 1.18, 1.65], [4.24, 8.35, 0.8], [2.5, 9.66, 10.24], [8.76, 6.44, 8.0], [10.1, 0.91, 6.24], [1.34, 8.86, 2.06], [7.39, 9.33, 4.97], [3.71, 6.12, 5.69], [0.55, 0.56, 8.96], [8.85, 0.99, 3.7], [9.61, 7.91, 3.39], [4.72, 9.35, 8.72], [0.23, 10.39, 3.83], [10.8, 5.2, 9.16], [10.69, 6.54, 6.07], [8.71, 8.47, 10.58], [2.41, 7.64, 7.43], [9.97, 4.25, 5.37], [2.86, 6.58, 2.04], [4.28, 8.95, 6.11], [3.92, 3.83, 8.79], [8.86, 5.66, 0.37], [3.92, 3.09, 5.55], [6.97, 8.75, 7.6], [2.3, 2.42, 10.05], [6.37, 7.57, 9.86], [4.94, 5.54, 0.65], [10.4, 2.91, 2.92], [8.4, 3.91, 7.96], [4.78, 2.9, 0.1], [9.23, 2.41, 0.57], [6.77, 3.81, 1.44], [1.36, 2.16, 5.19], [2.89, 10.36, 3.62], [4.37, 0.87, 9.37], [4.77, 8.09, 3.65], [10.62, 10.22, 0.25], [9.74, 9.08, 6.05]], "Si": [[1.54, 9.45, 3.6], [3.91, 2.42, 9.65], [5.79, 8.11, 8.47], [3.78, 0.58, 2.75], [3.77, 7.44, 6.61], [7.08, 8.45, 0.22], [6.71, 4.26, 3.03], [6.77, 3.85, 8.18], [2.67, 2.83, 4.48], [5.74, 4.23, 0.26]], "Sn": [[3.84, 10.64, 7.34], [9.89, 1.08, 1.89], [9.54, 6.0, 4.26], [0.8, 8.37, 6.55], [1.84, 4.55, 9.62], [2.35, 7.77, 0.4], [1.58, 0.55, 10.76], [9.86, 2.35, 4.76], [3.74, 4.58, 6.91], [8.76, 1.9, 7.66], [9.9, 10.02, 9.26], [10.17, 8.57, 1.54], [9.14, 9.85, 4.19], [9.57, 4.18, 1.45], [4.57, 10.11, 10.68], [1.08, 1.31, 7.09], [6.0, 2.4, 5.77], [5.48, 9.65, 4.52], [1.73, 5.05, 2.33], [8.28, 7.79, 6.56], [10.38, 4.84, 7.25], [9.66, 6.72, 9.76], [5.1, 6.91, 2.12]]}}, "density": {"method": "The volume that VASP's r²SCAN+rVV10 gave after the learned potential's quench.", "known_error": "It was 4% from the measured density (root mean square) in 45 oxide glasses and dense films.", "g_per_cm3": 5.31}, "thermal_conductivity": {"method": "Calculated by the harmonic theory of Allen and Feldman, in r²SCAN+rVV10 without spin, by our plane-wave PAW DFT code. That relaxed the cell's atoms again at its volume, to 0.003 eV/Å, and found its force constants by perturbation theory, at 500 eV and Γ. They were interpolated to 4×4×4 wavevectors, with the long-ranged forces of the Born charges. A mode's diffusivity sums its couplings to the others by the heat flux, and we gave that sum's delta function a Gaussian's standard deviation of 1.3 meV, which is four spacings of the lower half of the modes. The modes have Bose–Einstein statistics, and the structure is frozen at every temperature. Anharmonicity, the long free paths of sound waves, any electrons' heat and a film's interfaces are left out.", "known_error": "It usually reads low, and it failed its check on films. For about 55 bulk oxide glasses at room temperature, it gave a median 0.8 of the measured value, and 0.65 to 1.1 for eight in ten. About a quarter of those were measured as diffusivities, which we multiplied by our own heat capacities. For 19 oxide and nitride films the median was 0.8 too, but that range was 0.5 to 1.6, and it predicted the changes between one laboratory's films no better than assuming none. In–Zn and In–Ga–Zn oxides read 0.45 to 0.75, and no oxide of Hf or Zr could be checked. Other temperatures are nearly unchecked, and the cold values can be much lower still, as Si₃N₄'s was at 100 K.", "at_300_k_w_per_m_k": 0.644, "along_x_y_and_z_at_300_k_w_per_m_k": [0.591, 0.684, 0.658], "by_temperature_w_per_m_k": {"100 K": 0.369, "150 K": 0.48, "200 K": 0.554, "250 K": 0.607, "300 K": 0.644, "400 K": 0.692, "500 K": 0.72, "600 K": 0.737}}, "dielectric_response": {"method": "Perturbation theory in r²SCAN+rVV10 by our DFT code, on a shifted 2×2×2 mesh, with the ions' part from the harmonic modes at Γ. One soft mode can dominate that part in a cell.", "known_error": "These weren't themselves checked against measurements. In 356 oxide cells both constants were a median 2% above those of a method in VASP, whose static constant erred by about 25% against measured oxides. That one was 1.6 to 1.8 times too high for five of nine films with much La or Zr, and only 0.4 to 0.6 of the four highest measured constants, those of Nb₂O₅, SrTa₂O₆, LaLuO₃ and a bismuth borate.", "electronic_dielectric_constant": 3.61, "static_dielectric_constant": 12.0, "mean_born_charges_e": {"O": -1.9, "Si": 3.41, "Sn": 3.98}}, "run_times": ["r²SCAN+rVV10 relaxation, perturbation theory with a field and Allen–Feldman sums in our DFT code (99 atoms): 556 s on 16 vCPUs (AMD EPYC)."]}